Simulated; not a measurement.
{"formula": "CaAl2As2O7", "space_group": "R32", "property": "Bader charges", "method": {"name": "r²SCAN, with Bader's analysis of the density", "program": "our DFT code", "known_error": "In our tests on over 100 crystals, our DFT code's and VASP's mean charges of an element differed by 0.01 e in the median, and by about 0.3 e at most, in perchlorates, where our DFT code's match a calculation with all the electrons."}, "notes": ["Sites are numbered by element in the order of the structure's list, and are given only where an element's atoms differ by 0.05 e or more.", "A Bader charge is not an oxidation state: in a salt it's usually smaller, and in an alloy it also counts how the atoms share the space.", "Our own script averages the atoms' charges, and gives any maximum of the density on a bond between two like atoms of a non-metal or metalloid to those atoms.", "The remaining notes are on the crystal's structure and ground state.", "The gap in r²SCAN is typically 20 to 30% too narrow, by our tests."], "structure": {"cell": {"a": 5.112, "c": 22.973}, "sites": [["Ca", "3a", 0, 0, 0], ["Al", "6c", 0, 0, 0.4262], ["As", "6c", 0, 0, 0.2293], ["O", "3b", 0, 0, 0.5], ["O", "18f", 0.0134, 0.3859, 0.9352]], "relaxed_in": "r²SCAN", "starting_structure": "a calculated one from the Open Quantum Materials Database"}, "values": {"mean_charges_e": {"Ca": 1.69, "Al": 2.56, "As": 1.77, "O": -1.48}, "charges_of_unlike_sites_e": {"O1": -1.69, "O2": -1.45}, "mean_basin_volumes_Å3": {"Ca": 13.0, "Al": 3.5, "As": 18.1, "O": 16.7}}, "ground_state": {"method": "r²SCAN", "program": "our DFT code", "energy_above_hull_meV_per_atom": 18, "magnetic_order": "none"}, "run_times": {"this_property": ["Our DFT code, r²SCAN single point with Bader charges (12 atoms, 256 k-points): 13 s on 4 vCPUs (AMD EPYC)."]}}